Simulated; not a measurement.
{"formula": "MnRhTeO6", "space_group": "P-31c", "property": "magnetocrystalline anisotropy and orbital moments", "method": {"name": "r²SCAN with spin–orbit coupling, by second variation with a local stand-in for r²SCAN's exchange–correlation kernel in the spins' response", "program": "dft", "known_error": "On 20 ferromagnetic metals in our tests, given their measured structures and orders, it had the measured easy direction for 15 and the anisotropy constant within a factor of two for 10, but another order can reverse its sign."}, "notes": ["The finest k-mesh has 1,440 points, with 118 empty bands and a smearing of 0.1 eV.", "The remaining notes are on the crystal's structure and ground state.", "The magnetic orders were compared without spin–orbit coupling, which is strong on Rh, and can change which is lowest.", "r²SCAN+U can choose the wrong magnetic order, or give one to a crystal that really has none."], "caution": "The crystal's structure or ground state is in some doubt; see the notes after the results.", "values": {"anisotropy_constant_MJ_per_m3": null}, "structure": {"cell": {"a": 5.114, "c": 9.011}, "sites": [["Mn", "2b", 0, 0, 0], ["Rh", "2c", "1/3", "2/3", 0.25], ["Te", "2d", "2/3", "1/3", 0.25], ["O", "12i", 0.0075, 0.3564, 0.6321]], "relaxed_in": "r²SCAN+U (U = 1.7 eV on Mn)", "starting_structure": "a calculated one from the Alexandria database"}, "ground_state": {"method": "r²SCAN+U", "program": "dft", "energy_above_hull_meV_per_atom": 33, "magnetic_order": "ferrimagnetic"}, "notes_on_the_results": {"notes": ["None of the figures below is given as a value, since it is an oxide or a halide that comes out as a metal, which is often false and then spoils the anisotropy.", "Spin–orbit coupling is added to the collinear state by second variation. In r²SCAN the spin moments within atomic spheres are Mn 3.97, Rh −0.24 μB. This calculation leaves out the U, so its moments and gap differ from the ground state's. The net spin moment gives μ₀M = 0.46 T.", "The spins come out lying in the plane at right angles to c. Along c they cost 0.200 meV per magnetic atom more, so K = −0.315 MJ/m³, to within about 0.029 from the k-points and their smearing. The order has less symmetry than the crystal, and these directions are for one of its domains.", "Orbital moments within atomic spheres, in second variation, with the spins along c and then along b, and positive where parallel to the atom's spin: Mn −0.010 and −0.004; Rh 0.034 and 0.036 μB.", "The remaining notes are on the crystal's structure and ground state.", "The crystal comes out as a metal with its U, which suits insulators: a U favours moments, and an order of charges or orbitals that would open a gap can be missed."]}, "run_times": {"this_property": ["r²SCAN single point with force-theorem magnetic anisotropy, 2 runs (18 atoms, 180 k-points, spin-polarised): 64 s and 17 min (1,440-point k-mesh for the non-self-consistent bands) on 16 vCPUs (AMD EPYC).", "pymatgen, Ewald sums of magnetic dipoles: 1 s on 4 vCPUs (Intel Xeon).", "Together these used 4.9 vCPU-hours."]}}